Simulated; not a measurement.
{"formula": "SrIrPdGa2", "space_group": "I-4m2", "property": "electric field gradients and quadrupole couplings", "method": {"name": "r²SCAN", "program": "our DFT code", "known_error": "These runs use's own PAW data, which differ from the ground state's."}, "notes": ["The gradients are for atoms at rest. Vzz is the tensor's principal value of largest size. A coupling is the size of eQVzz/h, for the isotope's tabulated quadrupole moment Q (Stone, IAEA, INDC(NDS)-0833, 2021).", "Spin–orbit coupling is left out, which can move the gradients at and beside Ir. In our tests it moved some heavy elements' by next to nothing, and Bi's in Bi₂Se₃ by over half."], "caution": "Some of these results are doubtful; see the notes after them.", "structure": {"cell": {"a": 4.26, "c": 10.714}, "sites": [["Sr", "2a", 0, 0, 0], ["Ir", "2c", 0, 0.5, 0.25], ["Pd", "2d", 0, 0.5, 0.75], ["Ga", "4e", 0, 0, 0.3702]], "relaxed_in": "r²SCAN", "starting_structure": "a calculated one from the Alexandria database"}, "values": {"sites": {"Sr": {"Vzz_1e21_V_per_m2": -6.78, "asymmetry": 0.0, "isotope": "87Sr", "quadrupole_coupling_size_MHz": 50.0, "highest_NQR_line_MHz": 8.33}, "Ir": {"Vzz_1e21_V_per_m2": 2.81, "asymmetry": 0.0, "Vzz_axis": "along c", "isotope": "191Ir", "quadrupole_coupling_size_MHz": 55.5, "highest_NQR_line_MHz": 27.8}, "Pd": {"Vzz_1e21_V_per_m2": 4.17, "asymmetry": 0.0, "isotope": "105Pd", "quadrupole_coupling_size_MHz": 66.5, "highest_NQR_line_MHz": 20.0}, "Ga": {"Vzz_1e21_V_per_m2": -4.43, "asymmetry": 0.22, "isotope": "69Ga", "quadrupole_coupling_size_MHz": 18.3, "highest_NQR_line_MHz": 9.22}}}, "ground_state": {"method": "r²SCAN", "program": "our DFT code", "energy_above_hull_meV_per_atom": 30, "magnetic_order": "none"}, "notes_on_the_results": {"notes": ["By Löwdin's projections in our DFT code, Ir's d orbitals hold 8.12 electrons, and dxy + dx²−y² − (dxz + dyz)/2 − dz² is −0.11, with z along the axis of Vzz. These counts move charge from anions to cations, so they compare only between sites with like neighbours, and to about 0.03 electron. A positive imbalance makes Vzz more positive, but uneven p orbitals, which aren't counted, often outweigh it.", "The gradient at Pd is what is left of large parts that cancel. In our repeats of gradients over 0.3 × 10²¹ V/m² that passed our other checks, our DFT code's and VASP's sizes differed by over a quarter at 3 of 36 sites of Pd.", "The gradient at Ir is less sure than the known error says.", "At Sr, Pd and Ga, a coarser mesh of k-points may change the gradient by up to a quarter, or by 0.04 × 10²¹ V/m² where it is small."]}, "run_times": {"this_property": ["Our DFT code, r²SCAN single point with electric field gradients (5 atoms, 4,000 k-points): 48 s on 4 vCPUs (Intel Xeon).", "Our DFT code, r²SCAN single point with electric field gradients on a coarser k-mesh as a check (5 atoms, 1,944 k-points): 24 s on 4 vCPUs (Intel Xeon).", "Our DFT code, r²SCAN single point (5 atoms, 864 k-points): 20 s on 4 vCPUs (Intel Xeon).", "Together these used 6.1 vCPU-minutes."]}}